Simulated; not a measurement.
{"formula": "Zr3NbV8", "space_group": "R3m", "property": "magnetic moments under pressure", "method": {"name": "r²SCAN, from cells of slightly less and more volume with the shape and atoms relaxed, at 0 K", "program": "dft", "known_error": "In our tests of r²SCAN on three strongly magnetic metals, the net moment's fall with pressure was within 12% of the measured one in two of them, but three times too small in YFe₂, and in 29 crystals whose d ln m/d ln V was 1 or more, another meta-GGA found no magnetic order in half, and typically differed by a factor of two in the rest."}, "notes": ["The remaining notes are on the crystal's structure and ground state.", "r²SCAN can give a metal moments that are too large, or that the real one lacks, and can choose the wrong order."], "caution": "Some of these results are doubtful; see the notes after them.", "values": {"log_moment_slope_with_log_volume": 6.39, "hydrostatic_bulk_modulus_GPa": 108}, "structure": {"cell": {"a": 5.184, "c": 25.502}, "sites": [["Zr", "3a", 0, 0, 0], ["Zr", "3a", 0, 0, 0.1252], ["Zr", "3a", 0, 0, 0.503], ["Nb", "3a", 0, 0, 0.626], ["V", "3a", 0, 0, 0.3135], ["V", "3a", 0, 0, 0.8141], ["V", "9b", 0.1652, 0.8348, 0.8992], ["V", "9b", 0.1686, 0.8314, 0.3944]], "relaxed_in": "r²SCAN", "starting_structure": "a calculated one from the Alexandria database"}, "ground_state": {"method": "r²SCAN", "program": "dft", "energy_above_hull_meV_per_atom": 64, "magnetic_order": "ferrimagnetic", "kind_of_order_is_decided_in_this_method": false}, "notes_on_the_results": {"notes": ["With 2% less and more volume (steps of 0.02 in ln V), and the shape and atoms relaxed, in the same magnetic order, the pressure changes by +2.14 and −2.18 GPa, which is a bulk modulus of 108 GPa. Each 1% of volume changes a by 0.34% and c by 0.33%.", "The integral of the spin density's size, which is 0.78 μB per atom, changes by −14.68% when squeezed and by +10.90% when stretched, so d ln m/d ln V is 6.39. The net moment changes by −0.405 and +0.135 μB per formula unit.", "In this method a strain lowers the structure's energy, so it is mechanically unstable, and these results are for it with its symmetry kept.", "The remaining notes are on the crystal's structure and ground state.", "The magnetic order is undecided, since the lowest states are too close to rank with confidence."]}, "run_times": {"this_property": ["r²SCAN relaxation in a fixed cell, 5 runs (12 atoms, 500 k-points, spin-polarised): from 53 s to 79 s (both of those: 3 steps) on 16 vCPUs, summing to 5.6 min."]}}